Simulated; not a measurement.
{"formula": "SrLaFeTiO6", "space_group": "F-43m", "property": "magnetic ground state among collinear orders", "method": {"name": "r²SCAN+U (U = 2.5 eV on Fe and 1.4 eV on Ti)", "program": "dft", "known_error": "On oxides and halides with a U in our tests, it told rightly whether a magnet has a net moment or is an antiferromagnet in 158 of 184, missed measured ordered moments by 0.3 μB on average, and gave an order to 10 of 11 that really have none. Its competing phases and elements may have used one too. Put on one zero, their energies agreed within 0.13 meV per atom in nine of ten, but about one magnetic run in fifty ended in another state."}, "notes": ["The moments are spins alone, and a site's is that within a sphere whose radius is about 0.4 of its atom's shortest bond.", "In our tests on oxides, the gap in r²SCAN with a U missed measured ones by 0.5 eV on average, and was about as often too wide as too narrow."], "caution": "Some of these results are doubtful; see the notes after them.", "values": {"magnetic_order": "antiferromagnetic", "kind_of_order_is_decided_in_this_method": true, "net_moment_μB_per_formula_unit": 0.0, "site_moments_μB": {"Fe": [3.97, -3.97], "O": [0.09, -0.09]}, "list_of_orders": [{"order": "the ground state's order (spins opposed in half of the Fe–Fe pairs at 5.55 Å)", "energy_meV_per_magnetic_atom": -22}, {"order": "spins opposed in 2/3 of the Fe–Fe pairs at 5.55 Å", "energy_meV_per_magnetic_atom": -4.6}, {"order": "parallel spins", "energy_meV_per_magnetic_atom": 0}, {"order": "no moments", "energy_meV_per_magnetic_atom": 2329}]}, "structure": {"cell": {"a": 7.842}, "sites": [["Sr", "4a", 0, 0, 0], ["La", "4b", 0.5, 0.5, 0.5], ["Fe", "4c", 0.25, 0.25, 0.25], ["Ti", "4d", 0.75, 0.75, 0.75], ["O", "24g", 0.5029, 0.25, 0.25]], "relaxed_in": "r²SCAN+U (U = 2.5 eV on Fe and 1.4 eV on Ti)", "starting_structure": "a calculated one from the Materials Project"}, "ground_state": {"method": "r²SCAN+U", "program": "dft", "energy_above_hull_meV_per_atom": 43}, "notes_on_the_results": {"notes": ["By their coarse meshes of k-points, the list's energies can be several meV off.", "Spins are opposed in half of the Fe–Fe pairs at 5.55 Å and in all at 7.84 Å. The spins form alternating (111) layers, 4.5 Å apart.", "This is the lowest state found from four collinear starts. The list's distances and energies, per Fe, are from rougher runs with fewer k-points, on the structure relaxed from parallel spins. With the full k-points, and relaxed only where that promised a gain, this state lies 22 meV per Fe below parallel spins. Relaxing this order promised next to no gain, so its structure is the one to which the parallel start relaxed. In the list, the state at +2329 is a metal."]}}